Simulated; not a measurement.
{"material": "amorphous SiO₂/largely crystalline HfO₂ with an oxide layer of 50% Gd and 50% P", "family": "dipole layers between amorphous silica and largely crystalline hafnia", "design": {"dopant": "P", "codopant": "Gd", "share": 50}, "added_cations_1e14_per_cm2": {"Gd": 3.63, "P": 3.63}, "method": "Learned potentials made this structure. NEP89 quenched the two films, and PET-MAD relaxed them, and then, with every mass set to 25 u, melted the middle of the stack at 5000 K, held it at 3200 K for 4.5 ps, cooled it to 1400 K in 9 ps and then to 100 K, and relaxed it. r²SCAN in VASP at 420 eV (PAW, Γ point, dipole correction) then relaxed it for up to 12 steps, towards 0.12 eV/Å. Atoms tagged 0 stayed where the potentials put them, and those tagged 2 moved as one body. A threshold shift is the vacuum step of a blank, which is the same stack with a layer of HfO₂, less this stack's. The learned potential is poor for open 4f shells, so it melted Y in place of Gd, and only the DFT relaxation tells the two apart. There Gd is trivalent, with its 4f electrons held in the core, so their levels are left out of the gap. In trials with P alone, no chain of bonds joined the silica to the hafnia in 3 of 16 cells. The shift of such a cell is that of two separate faces with the oxide between them, and not of a bonded gate stack. Our DFT code has no PAW file of Eu, Gd or Yb with 4f in the core, so VASP calculated these cells. The undoped ones are our DFT code's.", "check_against_measurements": "This method missed its check: for six elements, differences between mean shifts were 0.32 V off, where 0.25 was allowed and predicting no change gives 0.44. That supports a large change's direction, and not its size. The other quantities are unchecked. Measured with Gd alone, in other stacks: about −0.35 V from a cap of unknown dose, though +0.11 V without the gate's silicon overlayer (Caraveo-Frescas et al., Applied Physics Letters, 2012). No measured shift was compared for P.", "limits": "There is no silicon channel, gate metal or fixed charge, and the layer was put at the interface by hand. The potentials have no explicit long-range electrostatics. PET-MAD's energies favour large dipoles more than r²SCAN's do, so it probably exaggerates differences between layers. The slab's free faces can set its gap. The melt's height is fixed by an assumed volume for each oxide, which the added thickness mostly repeats.", "note": "This is one small glass. Its step scatters from glass to glass by 0.6 to 1.2 V, depending on the layer, so only the mean of many is a prediction. A state's shares are of its weight inside VASP's PAW spheres, and another division would give other shares.", "zero_of_the_shifts": "The blank only adds HfO₂ to HfO₂, which should shift nothing, yet its vacuum step lies 0.26 ± 0.05 V from that of the stack with no layer, for an unknown cause. So the zero of these shifts is unsure by about that much, and those from the blank were mostly more negative than the measured ones.", "threshold_shift_of_all_cells_V": {"mean": -0.364, "standard_error": 0.089, "cells": 127, "mean_from_the_stack_with_no_layer": -0.092}, "r2SCAN": {"vacuum_step_hafnia_less_silica_eV": -1.103, "slab_gap_eV": 4.365, "highest_filled_state_shares": {"Si": 0.0, "O": 0.93, "Hf": 0.02, "Gd": 0.05, "P": 0.0}, "lowest_empty_state_shares": {"Si": 0.0, "O": 0.16, "Hf": 0.81, "Gd": 0.04, "P": 0.0}, "threshold_shift_V": -0.591, "largest_force_left_eV_per_angstrom": 0.259, "dopants": {"Gd": {"effective_coordination_number": 5.08, "oxygen_bond_angstrom": 2.306, "share_of_its_oxygens_on_Si": 0.19, "share_of_its_oxygens_on_Hf": 0.57}, "P": {"effective_coordination_number": 3.84, "oxygen_bond_angstrom": 1.535, "share_of_its_oxygens_on_Si": 0.14, "share_of_its_oxygens_on_Hf": 0.29}}, "Si_O_Si_bridges": 45, "oxygens_on_one_Si": 6, "O_O_bonds": 0}, "structure_from_the_learned_potentials": {"cell_angstrom": [10.5, 10.5, 30.0], "elements": "Si O O O O O Si O O O O O Si Si O Si O O O Si O O O Si O Si Si Si O O Si Si O Si Si Si O O O Si Si O Si O O Si O O O O O Si O Si O O O O Si O Si O Si O O O O O O O O O O O O O O O Hf Hf O O O O O Hf Hf Hf Hf O O O O O O O Hf O Hf Hf O Hf O Hf Hf O O O O O Hf O O O O O O Hf O O O Hf O O Hf Hf O Hf O O Hf O Hf Hf O Hf O O O O O O Hf Hf Gd O Gd Gd O O O O O O O O O P O P P O P O O O Gd O", "tags": "110111110011111110000100100001110110001000001000001010101010001011100111111222121221212111212211212222212221112112122112121111122212212211122211111111111111111111111111", "positions_angstrom": [[0.373, 2.022, 11.684], [2.177, 5.547, 12.624], [5.498, 1.942, 7.829], [5.478, 8.298, 11.922], [9.505, 1.954, 12.635], [3.624, 7.308, 10.248], [2.408, 6.633, 9.443], [4.994, 1.941, 14.844], [8.62, 5.064, 6.73], [3.021, 6.167, 8.036], [8.617, 8.766, 14.978], [8.223, 4.004, 11.559], [4.655, 8.526, 10.555], [8.24, 3.018, 12.857], [4.865, 5.881, 12.399], [8.94, 4.585, 15.643], [7.415, 6.481, 11.686], [2.45, 4.68, 5.827], [6.457, 4.384, 8.058], [3.416, 8.642, 6.29], [3.221, 0.674, 7.469], [8.281, 5.704, 9.34], [1.993, 8.897, 7.086], [6.089, 3.212, 7.007], [7.675, 4.825, 16.696], [8.752, 9.887, 7.352], [2.376, 6.126, 6.521], [6.188, 8.374, 7.841], [5.011, 3.895, 6.004], [3.666, 1.71, 9.945], [3.668, 5.09, 13.085], [3.28, 0.78, 11.235], [9.232, 0.253, 6.052], [8.493, 5.514, 10.962], [1.041, 5.079, 11.53], [0.744, 7.982, 7.613], [3.233, 3.182, 7.822], [9.786, 8.64, 7.524], [1.134, 7.621, 9.156], [7.53, 5.58, 7.845], [8.826, 3.444, 6.631], [0.48, 1.343, 7.67], [0.002, 1.269, 6.11], [3.533, 9.895, 5.26], [1.82, 5.306, 10.138], [3.462, 3.5, 6.223], [7.404, 2.807, 6.159], [4.726, 8.61, 7.224], [8.807, 0.345, 8.671], [3.287, 2.171, 5.316], [6.428, 7.034, 14.111], [3.953, 1.818, 8.371], [4.271, 10.122, 15.466], [2.821, 0.724, 5.863], [4.124, 3.54, 12.926], [9.991, 2.781, 5.703], [4.375, 1.071, 12.406], [9.069, 2.975, 8.173], [6.115, 6.941, 12.57], [6.768, 6.92, 7.423], [9.789, 1.638, 8.73], [0.836, 6.633, 6.683], [5.09, 2.267, 13.198], [7.237, 9.408, 7.178], [3.628, 9.783, 10.73], [10.345, 1.815, 10.192], [0.894, 3.523, 11.88], [3.229, 7.18, 5.609], [1.272, 0.677, 5.349], [10.073, 5.792, 11.417], [8.421, 3.76, 14.307], [5.848, 8.615, 9.421], [1.18, 5.399, 20.837], [1.222, 1.941, 20.931], [9.108, 0.274, 19.111], [10.185, 5.365, 24.691], [2.128, 5.371, 24.73], [7.696, 3.622, 22.922], [2.629, 1.969, 19.391], [0.98, 0.115, 24.311], [1.489, 7.054, 18.957], [10.223, 3.614, 22.733], [2.13, 8.864, 24.73], [6.587, 3.647, 19.006], [4.93, 5.377, 24.672], [0.042, 0.269, 20.521], [3.561, 8.869, 23.195], [0.055, 3.644, 20.639], [2.689, 5.348, 19.396], [3.866, 8.782, 21.083], [4.932, 1.876, 24.673], [3.855, 7.551, 15.553], [10.222, 7.116, 22.734], [4.971, 7.121, 22.713], [1.082, 0.84, 18.701], [6.34, 1.903, 20.884], [8.813, 5.372, 23.218], [4.018, 7.048, 19.171], [8.813, 1.872, 23.218], [0.981, 7.117, 24.312], [7.698, 7.124, 22.922], [6.221, 0.125, 24.305], [4.93, 8.874, 24.669], [2.774, 8.721, 19.367], [0.982, 3.616, 24.312], [2.442, 0.117, 22.912], [4.97, 3.62, 22.717], [3.627, 0.125, 19.358], [6.961, 7.105, 19.061], [3.863, 5.324, 21.07], [6.223, 3.623, 24.305], [4.345, 1.646, 17.14], [6.352, 8.896, 20.811], [7.37, 5.374, 24.735], [3.851, 1.965, 21.071], [2.445, 3.62, 22.915], [10.186, 8.873, 24.69], [7.782, 9.05, 19.267], [9.342, 6.13, 15.412], [2.132, 1.866, 24.73], [6.557, 0.166, 19.078], [6.223, 7.124, 24.302], [6.437, 5.344, 20.835], [9.103, 5.388, 21.048], [5.405, 7.111, 20.628], [7.923, 5.285, 19.351], [5.658, 8.604, 16.912], [3.562, 1.869, 23.198], [7.373, 1.876, 24.74], [7.695, 0.126, 22.923], [5.238, 3.642, 20.642], [7.37, 8.876, 24.736], [3.561, 5.372, 23.198], [5.194, 0.14, 20.633], [2.442, 7.119, 22.91], [8.813, 8.875, 23.216], [9.089, 8.733, 20.841], [9.133, 1.871, 21.095], [3.938, 3.665, 19.055], [4.969, 0.122, 22.716], [10.19, 1.866, 24.686], [10.221, 0.113, 22.731], [0.004, 7.09, 20.493], [7.78, 1.862, 19.423], [6.137, 3.218, 16.906], [2.686, 5.756, 16.992], [7.317, 7.208, 15.971], [0.414, 6.35, 16.982], [3.523, 5.286, 14.716], [9.818, 0.181, 16.117], [9.541, 6.46, 18.774], [6.692, 2.403, 12.928], [2.474, 1.456, 15.394], [5.176, 5.556, 16.561], [1.106, 8.995, 20.509], [9.191, 3.509, 19.148], [1.416, 3.682, 18.975], [3.868, 1.193, 15.768], [0.275, 8.384, 16.346], [3.849, 6.011, 16.032], [4.276, 8.857, 16.421], [10.231, 3.92, 16.348], [9.487, 9.204, 16.132], [8.55, 8.763, 17.374], [3.121, 9.028, 17.358], [1.734, 1.062, 11.77], [10.138, 1.908, 17.281], [7.848, 2.032, 17.352]]}, "structure_after_r2SCAN": {"cell_angstrom": [10.5, 10.5, 30.0], "elements": "Si O O O O O Si O O O O O Si Si O Si O O O Si O O O Si O Si Si Si O O Si Si O Si Si Si O O O Si Si O Si O O Si O O O O O Si O Si O O O O Si O Si O Si O O O O O O O O O O O O O O O Hf Hf O O O O O Hf Hf Hf Hf O O O O O O O Hf O Hf Hf O Hf O Hf Hf O O O O O Hf O O O O O O Hf O O O Hf O O Hf Hf O Hf O O Hf O Hf Hf O Hf O O O O O O Hf Hf Gd O Gd Gd O O O O O O O O O P O P P O P O O O Gd O", "tags": "110111110011111110000100100001110110001000001000001010101010001011100111111222121221212111212211212222212221112112122112121111122212212211122211111111111111111111111111", "positions_angstrom": [[0.448, 2.014, 11.663], [2.341, 5.518, 12.597], [5.498, 1.942, 7.829], [5.536, 8.307, 11.916], [9.592, 1.946, 12.619], [3.652, 7.306, 10.254], [2.434, 6.643, 9.444], [5.04, 1.976, 14.731], [8.62, 5.064, 6.73], [3.021, 6.167, 8.036], [9.1, 8.628, 14.687], [8.325, 4.062, 11.609], [4.69, 8.518, 10.559], [8.352, 3.022, 12.86], [5.082, 5.856, 12.264], [9.415, 4.492, 15.559], [7.572, 6.586, 11.574], [2.45, 4.68, 5.827], [6.457, 4.384, 8.058], [3.416, 8.642, 6.29], [3.221, 0.674, 7.469], [8.347, 5.668, 9.309], [1.993, 8.897, 7.086], [6.089, 3.212, 7.007], [8.301, 4.793, 16.763], [8.752, 9.887, 7.352], [2.376, 6.126, 6.521], [6.188, 8.374, 7.841], [5.011, 3.895, 6.004], [3.695, 1.71, 9.943], [3.873, 5.069, 12.933], [3.336, 0.764, 11.221], [9.232, 0.253, 6.052], [8.614, 5.539, 10.929], [1.154, 5.07, 11.532], [0.744, 7.982, 7.613], [3.233, 3.182, 7.822], [9.786, 8.64, 7.524], [1.148, 7.616, 9.156], [7.53, 5.58, 7.845], [8.826, 3.444, 6.631], [0.48, 1.343, 7.67], [0.002, 1.269, 6.11], [3.533, 9.895, 5.26], [1.901, 5.291, 10.128], [3.462, 3.5, 6.223], [7.404, 2.807, 6.159], [4.726, 8.61, 7.224], [8.807, 0.345, 8.671], [3.287, 2.171, 5.316], [6.686, 7.033, 14.01], [3.953, 1.818, 8.371], [4.436, 10.118, 15.246], [2.821, 0.724, 5.863], [4.252, 3.51, 12.709], [9.991, 2.781, 5.703], [4.483, 1.028, 12.351], [9.069, 2.975, 8.173], [6.283, 6.97, 12.494], [6.768, 6.92, 7.423], [9.789, 1.638, 8.73], [0.836, 6.633, 6.683], [5.198, 2.256, 13.095], [7.237, 9.408, 7.178], [3.663, 9.771, 10.71], [10.383, 1.816, 10.18], [0.978, 3.514, 11.86], [3.229, 7.18, 5.609], [1.272, 0.677, 5.349], [10.192, 5.796, 11.396], [8.576, 3.704, 14.351], [5.87, 8.607, 9.419], [2.022, 5.269, 20.595], [2.079, 1.818, 20.674], [9.941, 0.135, 18.848], [11.099, 5.246, 24.436], [3.042, 5.251, 24.475], [8.61, 3.503, 22.667], [3.491, 1.843, 19.104], [1.894, -0.004, 24.056], [2.273, 6.956, 18.784], [11.136, 3.495, 22.478], [3.043, 8.745, 24.475], [7.438, 3.511, 18.866], [5.844, 5.257, 24.417], [0.893, 0.183, 20.268], [4.474, 8.75, 22.941], [0.91, 3.515, 20.378], [3.499, 5.248, 19.158], [4.747, 8.652, 20.864], [5.845, 1.757, 24.419], [4.251, 7.5, 15.356], [11.136, 6.997, 22.479], [5.885, 7.002, 22.458], [1.904, 0.732, 18.46], [7.194, 1.763, 20.634], [9.727, 5.253, 22.963], [4.813, 6.956, 18.933], [9.726, 1.753, 22.963], [1.894, 6.998, 24.058], [8.612, 7.005, 22.668], [7.135, 0.005, 24.05], [5.844, 8.755, 24.415], [3.567, 8.606, 19.218], [1.896, 3.497, 24.058], [3.356, -0.003, 22.657], [5.884, 3.5, 22.462], [4.461, -0.025, 19.167], [7.724, 7.01, 18.775], [4.722, 5.196, 20.809], [7.136, 3.504, 24.05], [4.636, 1.522, 17.039], [7.211, 8.774, 20.57], [8.284, 5.255, 24.48], [4.712, 1.877, 20.792], [3.358, 3.5, 22.66], [11.099, 8.754, 24.435], [8.625, 8.926, 19.061], [9.793, 6.023, 15.23], [3.046, 1.747, 24.475], [7.396, 0.028, 18.836], [7.136, 7.005, 24.047], [7.281, 5.255, 20.58], [9.966, 5.272, 20.794], [6.238, 7.002, 20.365], [8.73, 5.175, 19.102], [6.088, 8.692, 16.546], [4.475, 1.75, 22.943], [8.286, 1.756, 24.485], [8.608, 0.007, 22.669], [6.081, 3.526, 20.41], [8.284, 8.756, 24.481], [4.474, 5.252, 22.943], [6.059, 0.016, 20.389], [3.356, 7.0, 22.656], [9.726, 8.756, 22.961], [9.932, 8.599, 20.619], [10.001, 1.752, 20.834], [4.851, 3.572, 18.737], [5.883, 0.003, 22.462], [11.104, 1.747, 24.431], [11.134, -0.006, 22.476], [0.828, 6.966, 20.29], [8.617, 1.738, 19.163], [6.719, 3.15, 16.838], [3.339, 5.646, 16.872], [7.775, 7.152, 15.833], [1.041, 6.282, 16.726], [3.91, 5.228, 14.567], [10.362, 0.042, 15.759], [10.302, 6.434, 18.558], [6.807, 2.41, 12.902], [2.622, 1.433, 15.491], [5.766, 5.545, 16.237], [1.936, 8.906, 20.339], [10.025, 3.404, 18.9], [2.291, 3.567, 18.755], [4.059, 1.153, 15.685], [0.828, 8.263, 15.948], [4.39, 5.96, 15.819], [4.663, 8.836, 16.173], [10.783, 3.808, 16.052], [10.026, 9.072, 15.79], [9.16, 8.669, 17.081], [3.587, 8.937, 17.204], [1.8, 1.048, 11.765], [10.986, 1.717, 16.914], [8.5, 1.96, 17.116]]}, "run_times": ["melt and quench of 2 cells with the learned potential PET-MAD, 64 runs (168 atoms): 2,026 to 5,715 s each on 4 vCPUs (AMD EPYC, Intel Xeon).", "r²SCAN relaxation in VASP, 127 runs (168 atoms): 1,042 to 12,945 s each on 16 vCPUs (AMD EPYC, Intel Xeon).", "HSE06 single point in VASP, 4 runs (168 atoms): 2,112 to 3,821 s each on 16 vCPUs (AMD EPYC)."]}